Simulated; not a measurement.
{"formula": "RbV5S8", "space_group": "Cm", "property": "piezoelectric response", "method": {"name": "r²SCAN+U (U = 1 eV on V), from the Berry phases and stresses of strained cells, the Born charges and the vibrations at Γ, at 0 K, with those charges from Berry phases, and with the electronic permittivity in HSE06, in its magnetic order", "program": "dft", "known_error": "In our tests of r²SCAN on three crystals like wurtzite, d₃₃ was 2 to 20% from the measured one, and a soft crystal's coefficients, or those whose electrons' and atoms' parts largely cancel, can be much further off; none of those tests was on a magnet or was in r²SCAN+U."}, "notes": ["Perturbation theory here doesn't take r²SCAN with spin, so the electronic permittivity, on which k² and g rest in part, is HSE06's. In our tests HSE06's electronic permittivity was 5% below the measured one in MnO, and 7 to 25% below PBEsol+U's in four oxides.", "The coefficients are the independent ones of one domain, in Voigt's notation, with x along a and y in the plane of a and b. e is for a held strain, and d for a free crystal. Both change sign in the inverted crystal.", "The remaining notes are on the crystal's structure and ground state.", "r²SCAN can choose the wrong magnetic order, or give one to a crystal that really has none."], "caution": "The crystal's structure or ground state is in some doubt; see the notes after the results.", "structure": {"cell": {"a": 17.731, "b": 3.512, "c": 8.651, "beta": 105.04}, "sites": [["Rb", "2a", 0, 0, 0], ["V", "2a", 0.1527, 0, 0.4888], ["V", "2a", 0.214, 0, 0.856], ["V", "2a", 0.508, 0, 0.498], ["V", "2a", 0.7913, 0, 0.1542], ["V", "2a", 0.8438, 0, 0.5225], ["S", "2a", 0.0764, 0, 0.6681], ["S", "2a", 0.2606, 0, 0.3424], ["S", "2a", 0.3387, 0, 0.0165], ["S", "2a", 0.4163, 0, 0.6743], ["S", "2a", 0.5883, 0, 0.3219], ["S", "2a", 0.666, 0, 0.9922], ["S", "2a", 0.7388, 0, 0.6644], ["S", "2a", 0.9263, 0, 0.3445]], "relaxed_in": "r²SCAN", "starting_structure": "a calculated one from the Materials Project"}, "values": {"largest_longitudinal_e_C_per_m2": 0.97, "largest_longitudinal_d_pC_per_N": 8.4, "largest_shear_d_pC_per_N": 10.8, "size_of_hydrostatic_d_pC_per_N": 15.1, "largest_longitudinal_g_mV_m_per_N": 59.1, "largest_thickness_coupling_k2_percent": 5.2, "largest_shear_thickness_coupling_k2_percent": 1.7, "largest_clamped_film_e31f_C_per_m2": 0.74, "largest_harvesting_figure_GPa": 3.7, "e_C_per_m2": {"e11": 0.89, "e12": 0.86, "e13": 0.45, "e14": 0.11, "e15": 0.17, "e16": -0.07, "e21": -0.07, "e22": -0.07, "e23": 0.01, "e24": -0.06, "e25": 0.03, "e26": 0.1, "e31": 0.14, "e32": 0.0, "e33": -0.02, "e34": -0.04, "e35": 0.13, "e36": 0.13}, "d_pC_per_N": {"d11": 6.4, "d12": 9.5, "d13": -0.8, "d14": 0.5, "d15": 3.8, "d16": -3.1, "d21": -0.5, "d22": -1.0, "d23": 0.6, "d24": -1.3, "d25": 0.2, "d26": 2.7, "d31": 1.4, "d32": -0.1, "d33": -0.5, "d34": -1.2, "d35": 2.5, "d36": 2.9}}, "ground_state": {"method": "r²SCAN", "program": "dft", "energy_above_hull_meV_per_atom": 0, "magnetic_order": "ferrimagnetic", "kind_of_order_is_decided_in_this_method": false}, "notes_on_the_results": {"notes": ["In r²SCAN the gap is under 0.3 eV, so the crystal was relaxed again in r²SCAN+U, with a U of 1 eV on V. These results are for that crystal, and the structure that is given is the one from which it began. The new cell is 3.0% larger, with the space group P1, and its gap on the k-mesh is 0.65 eV. Any axes, sites and symmetries in these results are that group's.", "Elastic constants, with the atoms free and no field: C₁₁ = 116, C₁₂ = 18.8, C₁₃ = 29.3, C₂₂ = 79.9, C₂₃ = 36.8, C₃₃ = 103, C₄₄ = 38.5, C₅₅ = 44.8 and C₆₆ = 36.8 GPa, among others.", "The longitudinal e is largest in size along (x, y, z) = (0.96, 0.00, 0.28), at +0.97 C/m². Of that, +0.36 comes from the electrons with the atoms held, and +0.61 from the atoms' shifts.", "A plate's most nearly longitudinal thickness vibration has a coupling k² of up to 5.2%, with the plate's normal along (x, y, z) = (0.90, −0.38, 0.19). Along it, the static permittivity with the cell held is 16.6, and the stiffness against stretching is 104 GPa. A shear thickness vibration's k² is up to 1.7%, with the normal along (x, y, z) = (−0.81, 0.43, 0.39). Its motion is along (x, y, z) = (−0.02, 0.73, −0.68), with an e of 0.27 C/m² in size and a stiffness at zero field of 31.1 GPa. The static permittivity along that normal is 15.2.", "In a film that its substrate holds in the plane, the transverse coefficient e₃₁,f, which is the charge on its faces for a stretch in the plane, is up to 0.74 C/m² in size, with the film's normal along (x, y, z) = (−0.98, −0.09, 0.19). With that normal, e₃₁,f is −0.74 C/m² for a stretch along (x, y, z) = (−0.07, 0.99, 0.12), against −0.31 for one across that. Of the −0.74, −0.33 comes from the electrons with the atoms held, and −0.41 from the atoms' shifts, to which the vibration at 178 cm⁻¹ (65% V and 34% S, by kinetic energy) gives −0.27. The harvesting figure e₃₁,f²/ε is up to 3.7 GPa, with the normal along (x, y, z) = (−0.94, −0.15, 0.30), where e₃₁,f is 0.73 C/m² in size and the film's relative permittivity is 16.4.", "In size, the largest longitudinal d is 8.4 pC/N, along (x, y, z) = (−0.81, 0.58, −0.05). The largest voltage coefficient g of a plate with electrodes on its faces, which is d over the free crystal's permittivity, both along its normal, is 59.1 mV m/N, along (x, y, z) = (−0.68, 0.73, 0.00). The largest shear coefficient of any cut is 10.8 pC/N in size, with the field along (x, y, z) = (0.98, 0.00, 0.19), and the shear in the plane normal to the field. The hydrostatic coefficient, which is the polarisation that an equal pressure on all sides gives, is 15.1 pC/N in size.", "For comparison, the crystal was relaxed again and calculated wholly in PBEsol, with a U of 2.4 eV on V. Against the new cell's, its volume there is 4.1% smaller. Its gap on the k-mesh is then 0.40 eV. That gives a largest longitudinal e of 0.95 C/m² and d of 8.7 pC/N. That relaxation, and any run in PBEsol with phonons or Berry phases, count in this record's times, but not in its values.", "The remaining notes are on the crystal's structure and ground state.", "The crystal's relaxation began in space group C2/m with 14 atoms in the primitive cell, and didn't keep that symmetry.", "The magnetic order is undecided, since the order that was lowest in rougher runs has no final run on this structure.", "The pattern of the opposed spins is in doubt, since the order that was lowest in rougher runs seems to lack a change of structure by which the ground state gained.", "Against the structure on which the magnetic orders were first compared, the lowest one's relaxation shifts atoms by up to 0.13 Å.", "Calculated moments can open a gap as narrow as this crystal's in one that is really a metal, as r²SCAN's do in TaSe₂, though a real gap may also be wider."]}, "run_times": {"this_property": ["r²SCAN+U single point, 10 runs (14 atoms, spin-polarised): from 26 s (20 k-points, light settings) to 1.9 min (60 k-points) on 4 vCPUs (Intel Xeon), summing to 12 min.", "r²SCAN+U single point, 3 runs (14 atoms, spin-polarised): from 9 s (48 k-points) to 74 s (160 k-points) on 16 vCPUs, summing to 1.8 min.", "r²SCAN+U search for the lowest filling of the orbitals, 3 runs (14 atoms, spin-polarised, light settings): from 44 s (16 k-points) to 2.8 min (15 k-points) on 4 vCPUs (Intel Xeon), summing to 4.7 min.", "r²SCAN+U relaxation, 4 runs (14 atoms, spin-polarised): from 30 s (168 k-points, 2 steps) to 73 s (72 k-points, 5 steps) on 16 vCPUs, summing to 3.0 min.", "r²SCAN+U single point with band energies, 2 runs (14 atoms, 168 k-points, spin-polarised): 21 s (bands at 46 k-points) and 43 s (bands at 276 k-points) on 16 vCPUs (AMD EPYC).", "r²SCAN+U finite-difference Γ-point phonons with their ground state (14 atoms, 168 k-points, spin-polarised): 78 min on 16 vCPUs (Intel Xeon).", "r²SCAN+U single point with Berry-phase polarisation, 98 runs (14 atoms, spin-polarised): from 28 s (220 k-points) to 3.2 min (390 k-points) on 16 vCPUs, summing to 1.9 h.", "HSE06 single point (14 atoms, 36 k-points, spin-polarised): 12 min on 16 vCPUs (AMD EPYC).", "HSE06 DFPT permittivity and Born charges with their ground state (14 atoms, 36 k-points, further k-points of its own for the field's response, spin-polarised): 46 min on 32 vCPUs (Intel Xeon).", "PBEsol+U single point, 4 runs (14 atoms, spin-polarised): from 18 s (20 k-points, light settings) to 64 s (48 k-points) on 4 vCPUs (Intel Xeon), summing to 2.5 min.", "PBEsol+U single point (14 atoms, 160 k-points, spin-polarised): 38 s on 16 vCPUs (Intel Xeon).", "PBEsol+U search for the lowest filling of the orbitals, 2 runs (14 atoms, 16 k-points, spin-polarised, light settings): 34 s to 1.7 min each on 4 vCPUs (Intel Xeon).", "PBEsol+U relaxation, 2 runs (14 atoms, spin-polarised): 21 s (176 k-points, 2 steps) and 58 s (72 k-points, 9 steps) on 16 vCPUs.", "PBEsol+U single point with band energies, 2 runs (14 atoms, 176 k-points, spin-polarised): 41 s (bands at 32 k-points) and 1.8 min (bands at 275 k-points) on 16 vCPUs (Intel Xeon).", "PBEsol+U DFPT Γ-point phonons, permittivity and Born charges with their ground state (14 atoms, 176 k-points, further k-points of its own for the field's response, spin-polarised): 25 min on 16 vCPUs (Intel Xeon).", "PBEsol+U single point with Berry-phase polarisation, 13 runs (14 atoms, 390 k-points, spin-polarised): 38 s to 2.7 min each on 16 vCPUs, summing to 18 min.", "Together these used 95 vCPU-hours."]}}